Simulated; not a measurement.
{"formula": "Rb2CoSe2", "space_group": "Ibam", "property": "refractive index and optical absorption", "method": {"name": "r²SCAN+rVV10 by independent particles, moved to HSE06's gap, without excitons, local fields, phonons or spin–orbit coupling", "program": "dft", "known_error": "We have no test on magnets, and in our tests on 54 other crystals with direct gaps over 1.2 eV, it missed the refractive index measured below the gap by 3% on average."}, "notes": ["HSE06 can open a false gap in a magnetic chalcogenide, pnictide or intermetallic compound of V, Cr, Fe, Co or Ni that is really a metal, or make a real gap far too wide: in one of our tests three times the measured one.", "The onsets share the error of HSE06's gap. In our tests on 44 magnetic insulators of 3d metals, HSE06 missed the measured gap, mostly an edge of absorption, by 0.7 eV on average, and was usually too wide.", "Coordinates of k are in the reciprocal axes of the conventional cell.", "The remaining notes are on the crystal's structure and ground state.", "Without a U, the gap in r²SCAN+rVV10 of a compound with moments on an open d shell can be several times too narrow.", "r²SCAN+rVV10 can choose the wrong magnetic order, or give one to a crystal that really has none."], "caution": "Some of these results are doubtful; see the notes after them.", "values": {"refractive_index_at_long_wavelengths": 1.97, "electronic_permittivity": 3.88, "refractive_index_at_589_nm": 2.05, "refractive_index_at_589_nm_by_polarisation": {"along a": 1.98, "along b": 1.99, "along c": 2.17}, "birefringence_at_long_wavelengths": 0.151, "birefringence_at_589_nm": 0.196, "abbe_number": 15, "onset_of_direct_absorption_at_1_per_μm_eV": 3.44, "onset_above_band_gap_eV": 0.12, "onset_of_direct_absorption_at_10_per_μm_eV": 3.44, "direct_absorption_at_589_nm_per_μm": 0, "efficiency_of_an_ideal_solar_cell_0.5_μm_thick_by_direct_absorption_percent": 1.5}, "structure": {"cell": {"a": 7.102, "b": 13.575, "c": 6.419}, "sites": [["Rb", "8j", 0.166, 0.3538, 0], ["Co", "4a", 0, 0, 0.25], ["Se", "8j", 0.1782, 0.099, 0]], "relaxed_in": "r²SCAN+rVV10", "starting_structure": "a calculated one from the Materials Project"}, "ground_state": {"method": "r²SCAN+rVV10", "program": "dft", "energy_above_hull_meV_per_atom": 0, "magnetic_order": "antiferromagnetic"}, "notes_on_the_results": {"notes": ["Every transition is moved up by 1.85 eV, which makes the least direct gap 3.44 eV, as in HSE06. The band gap in HSE06 is 3.32 eV, and without phonons nothing is absorbed between the two.", "The transition across r²SCAN+rVV10's least direct gap, at the zone-boundary point k = (0.5, 0, 0.5), is weak: its Kane energy 2|p|²/m is 0.17 eV, as a mean over polarisations (0.00 along a, 0.00 along b and 0.52 along c). The first transition at that point whose mean Kane energy is 1 eV or more lies 2.88 eV higher. But absorption is strong just above that gap, so the transition across the least direct gap doesn't describe the edge.", "Some polarisation reaches 1 per μm at 3.44 eV, and at 3.56 eV all of them do, a spread of 0.12 eV. By axis, it is first reached at 3.56 eV along a, 3.55 eV along b and 3.44 eV along c.", "Up to 10 eV, the mean ε₂, smoothed, has 6 peaks, of which the lowest in energy and the most prominent are 1.4 at 3.7 eV, 2.5 at 4.2 eV, 4.3 at 6.5 eV and 4.9 at 7.6 eV.", "The shift exceeds the gap that it corrects, so the strength of the absorption near the edge is uncertain. Where that absorption is strong, the index is uncertain too, even at long wavelengths. In a magnet one shift for all transitions is crude, and those within an ion's own shell, which colour many such crystals, are missing."]}, "run_times": {"this_property": ["HSE06 single point with band energies (10 atoms, 32 k-points, bands at 4 k-points, spin-polarised): 73 s on 16 vCPUs (AMD EPYC).", "r²SCAN+rVV10 single point with independent-particle optics, 2 runs (10 atoms, 128 k-points, spin-polarised): 69 s (1 k-point for the optics, 30 empty bands) and 5.4 min (65 empty bands) on 16 vCPUs (AMD EPYC).", "Together these used 2.1 vCPU-hours."]}}